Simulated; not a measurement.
{"formula": "BaAuSbSe3", "space_group": "P2_1/m", "property": "effective masses", "method": {"name": "r²SCAN+rVV10 without spin–orbit coupling or phonons, as the bare bands' conductivity masses, averaged over each edge's carriers at 300 K", "program": "The DFT code and BoltzTraP2 26.3.1", "known_error": "In our tests against HSE06 with spin–orbit coupling, r²SCAN's mean masses were 8% off for the electrons of 12 semiconductors and 13% off for the holes of nine, which were mostly too light."}, "notes": ["A carrier's mass is the harmonic mean over directions.", "The distance to the next band is the least at one k-point, among the states within 0.1 eV of the edge.", "Spin–orbit coupling on its heavy atoms can change the masses markedly.", "Values are capped at 50 mₑ. A heavier mass is only rough, and the interpolation's noise can make it far too light.", "Coordinates of k are in the reciprocal axes of the conventional cell.", "The remaining notes are on the crystal's structure and ground state.", "Without spin–orbit coupling, a narrow gap in r²SCAN+rVV10 of a compound of Sb, Te, Hg or Tl can be too wide as well as too narrow.", "With spin–orbit coupling a gap in r²SCAN+rVV10 is usually too narrow, so it needn't be nearer the real one than the gap without."], "caution": "Some of these results are doubtful; see the notes after them.", "structure": {"cell": {"a": 8.507, "b": 4.247, "c": 9.461, "beta": 104.84}, "sites": [["Ba", "2e", 0.1979, 0.25, 0.2574], ["Au", "2e", 0.0894, 0.25, 0.5828], ["Sb", "2e", 0.675, 0.25, 0.1473], ["Se", "2e", 0.1037, 0.25, 0.8773], ["Se", "2e", 0.5562, 0.25, 0.8463], ["Se", "2e", 0.7366, 0.25, 0.4699]], "relaxed_in": "r²SCAN+rVV10", "starting_structure": "a calculated one from the Alexandria database"}, "values": {"electron_mass_mₑ": 0.33, "electron_masses_by_direction_mₑ": {"along b": 0.15, "at 2° from a": 0.43, "at 2° from the normal to the ab plane": 6.1}, "electron_density_of_states_mass_mₑ": 0.96, "effective_density_of_conduction_states_at_300_K_per_cm3": 2.3e+19, "conduction_bottom_at": "near k = (0.54, 0, −0.29)", "distance_to_the_next_conduction_band_eV": 0.35, "hole_mass_mₑ": 1.1, "hole_masses_by_direction_mₑ": {"along b": 0.4, "along a": 3.2, "normal to the ab plane": "over 50"}, "hole_density_of_states_mass_mₑ": 2.7, "effective_density_of_valence_states_at_300_K_per_cm3": 1.1e+20, "valence_top_at": "Γ", "distance_to_the_next_valence_band_eV": 0.43}, "ground_state": {"method": "r²SCAN+rVV10", "program": "dft", "energy_above_hull_meV_per_atom": 116, "magnetic_order": "none"}, "notes_on_the_results": {"notes": ["Holes, whose edge lies at Γ: 0.40 mₑ along b, 3.17 along a and 81 normal to the ab plane, with a harmonic mean of 1.05. Their density-of-states mass, with all bands and valleys, is 2.68 mₑ. At the edge's own wavevector, the next band lies 0.73 eV lower. Among the states within 0.1 eV of the edge, that vertical distance falls to about 0.43 eV.", "HSE06 puts the conduction bottom at zone-boundary point k = (0.5, 0, −0.5), so the electrons' masses may differ from these.", "The remaining notes are on the crystal's structure and ground state.", "Started from a learned potential's guess instead, DFT relaxes the crystal into another form, with space group P2_1/m and 27.21 Å³ per atom, which is 40 meV per atom lower, and which the energy above the hull doesn't count."]}, "run_times": {"this_property": ["r²SCAN+rVV10 single point with band energies, 6 runs (12 atoms, 72 k-points): from 13 s (bands at 50 k-points) to 35 s (bands at 320 k-points) on 16 vCPUs (AMD EPYC), summing to 2.2 min.", "r²SCAN+rVV10 single point with band energies (12 atoms, 72 k-points, bands at 1 k-point): 15 s on 4 vCPUs (AMD EPYC).", "BoltzTraP2, band interpolation and Boltzmann transport (12 atoms, 3 bands, 653 irreducible k-points): 26 s on 4 vCPUs (AMD EPYC).", "Together these used 39 vCPU-minutes."]}}